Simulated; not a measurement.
{"formula": "YFe2Co2", "space_group": "I4/mmm", "property": "magnetic moments under pressure", "method": {"name": "r²SCAN, from cells of slightly less and more volume with the shape and atoms relaxed, at 0 K", "program": "dft", "known_error": "In our tests of r²SCAN on three strongly magnetic metals, the net moment's fall with pressure was within 12% of the measured one in two of them, but three times too small in YFe₂, and in 29 crystals whose d ln m/d ln V was 1 or more, another meta-GGA found no magnetic order in half, and typically differed by a factor of two in the rest."}, "notes": ["The remaining notes are on the crystal's structure and ground state.", "r²SCAN puts the magnetic metals Cr, Fe and Co too low in energy beside many of their compounds, so one that has been made can seem unstable, most of all where that element is among its competing phases.", "r²SCAN can give a metal moments that are too large, or that the real one lacks, and can choose the wrong order."], "structure": {"cell": {"a": 3.926, "c": 9.807}, "sites": [["Y", "2a", 0, 0, 0], ["Fe", "4d", 0, 0.5, 0.25], ["Co", "4e", 0, 0, 0.3843]], "relaxed_in": "r²SCAN", "starting_structure": "a calculated one from the Alexandria database"}, "values": {"log_moment_slope_with_log_volume": 0.56, "hydrostatic_bulk_modulus_GPa": 129}, "ground_state": {"method": "r²SCAN", "program": "dft", "energy_above_hull_meV_per_atom": 137, "magnetic_order": "ferromagnetic"}, "notes_on_the_results": {"notes": ["With 2% less and more volume (steps of 0.02 in ln V), and the shape and atoms relaxed, in the same magnetic order, the pressure changes by +2.71 and −2.46 GPa, which is a bulk modulus of 129 GPa. Each 1% of volume changes a by 0.37% and c by 0.27%.", "The integral of the spin density's size, which is 2.04 μB per atom, changes by −1.12% when squeezed and by +1.13% when stretched, so d ln m/d ln V is 0.56. The net moment changes by −0.064 and +0.068 μB per formula unit."]}, "run_times": {"this_property": ["r²SCAN relaxation in a fixed cell, 5 runs (5 atoms, 1,125 k-points, spin-polarised): from 9 s (3 steps) to 25 s (2 steps) on 16 vCPUs, summing to 75 s."]}}